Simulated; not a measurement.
{"material": "amorphous Ga₄₃Sn₄₀Zn₁₇ oxide", "nominal_atomic_percent": {"Ga": 16.44, "O": 61.76, "Sn": 15.3, "Zn": 6.5}, "how_its_cells_were_made": "The learned potential PET-MAD-S 1.6 cooled 6 melts of about 98 atoms (starting temperature 3300 to 3500 K) at 72 to 77 K/ps, with its pressure corrected to DFT's, to 45% of their starting temperature, and then to 300 K in a few ps. VASP, in r²SCAN+rVV10 without spin, then relaxed each glass's atoms and volume at 0 K. Springs kept the hot anions from pairing. So fast a quench leaves more disorder than a real glass has, and the composition may really crystallise or unmix.", "cell": "Number 4 of 6. One cell's values scatter about the glass's.", "atoms_in_the_cell": {"Ga": 16, "O": 61, "Sn": 15, "Zn": 7}, "structure": {"method": "A learned potential's quench, last relaxed in r²SCAN+rVV10 by our DFT code.", "cubic_cell_side_angstrom": 10.581, "positions_angstrom": {"Ga": [[8.21, 3.03, 8.06], [5.6, 9.91, 7.21], [5.12, 5.09, 1.94], [1.45, 1.5, 8.85], [8.52, 8.76, 5.81], [9.61, 1.59, 3.33], [10.51, 3.68, 5.86], [5.35, 4.32, 9.07], [4.46, 7.31, 9.98], [1.9, 9.31, 9.84], [6.48, 6.83, 7.56], [0.6, 7.38, 4.25], [7.66, 6.44, 3.53], [9.57, 10.24, 8.33], [6.3, 1.38, 9.78], [7.16, 9.33, 10.13]], "O": [[3.28, 9.67, 1.73], [0.13, 6.81, 2.59], [10.0, 0.25, 1.93], [9.81, 2.18, 5.14], [3.98, 6.79, 1.23], [6.38, 1.68, 4.52], [3.94, 3.17, 8.25], [1.96, 1.37, 1.26], [2.97, 8.0, 9.12], [8.33, 9.05, 8.81], [6.29, 6.99, 9.41], [5.2, 8.08, 6.98], [0.94, 8.88, 0.76], [0.59, 9.04, 8.54], [4.08, 3.35, 5.4], [9.94, 9.9, 6.4], [9.03, 3.24, 9.92], [5.83, 10.44, 8.9], [4.68, 5.82, 4.78], [9.55, 4.3, 7.48], [7.39, 5.49, 5.03], [3.81, 5.42, 9.57], [8.66, 1.27, 7.64], [4.41, 0.31, 6.26], [10.05, 4.97, 4.61], [10.48, 0.8, 9.61], [5.93, 3.9, 3.14], [8.45, 5.45, 2.14], [5.26, 1.8, 0.64], [1.07, 5.93, 8.65], [7.34, 3.07, 6.35], [0.84, 9.19, 3.96], [1.64, 4.05, 6.39], [2.38, 8.89, 6.24], [6.22, 6.78, 2.35], [8.12, 8.28, 1.0], [2.95, 6.24, 6.83], [8.07, 2.11, 2.16], [7.11, 9.98, 6.13], [5.87, 5.11, 7.41], [8.07, 7.32, 6.87], [10.42, 2.84, 2.13], [2.74, 0.34, 9.49], [3.54, 4.11, 1.76], [9.19, 6.27, 10.08], [8.74, 0.16, 4.16], [0.08, 7.17, 6.03], [6.21, 10.2, 2.57], [1.65, 4.02, 3.63], [2.36, 6.76, 4.3], [4.2, 1.46, 3.1], [5.43, 8.82, 0.25], [4.61, 8.8, 4.13], [8.44, 8.03, 4.07], [1.65, 1.26, 6.98], [1.29, 3.33, 9.12], [1.53, 1.02, 3.92], [6.59, 2.94, 8.95], [6.11, 4.83, 0.33], [7.75, 0.55, 10.57], [0.75, 5.0, 0.74]], "Sn": [[6.12, 1.89, 2.51], [1.15, 10.45, 5.59], [2.57, 4.61, 8.16], [7.96, 1.22, 5.7], [2.84, 4.91, 4.98], [7.46, 6.34, 0.5], [3.88, 7.62, 5.5], [4.92, 8.58, 2.16], [10.38, 4.82, 2.58], [5.97, 4.12, 5.27], [9.35, 1.64, 0.56], [2.6, 2.54, 2.72], [1.36, 10.2, 2.25], [1.43, 7.57, 7.51], [10.34, 4.71, 9.56]], "Zn": [[4.99, 0.17, 4.43], [3.64, 1.94, 6.76], [9.04, 5.85, 6.14], [10.06, 7.66, 0.83], [3.73, 0.66, 0.57], [2.57, 5.49, 0.77], [8.07, 9.54, 2.75]]}}, "density": {"method": "The volume that VASP's r²SCAN+rVV10 gave after the learned potential's quench.", "known_error": "It was 4% from the measured density (root mean square) in 45 oxide glasses and dense films.", "g_per_cm3": 6.07}, "thermal_conductivity": {"method": "Calculated by the harmonic theory of Allen and Feldman, in r²SCAN+rVV10 without spin, by our plane-wave PAW DFT code. That relaxed the cell's atoms again at its volume, to 0.003 eV/Å, and found its force constants by perturbation theory, at 500 eV and Γ. They were interpolated to 4×4×4 wavevectors, with the long-ranged forces of the Born charges. A mode's diffusivity sums its couplings to the others by the heat flux, and we gave that sum's delta function a Gaussian's standard deviation of 1.1 meV, which is four spacings of the lower half of the modes. The modes have Bose–Einstein statistics, and the structure is frozen at every temperature. Anharmonicity, the long free paths of sound waves, any electrons' heat and a film's interfaces are left out.", "known_error": "It usually reads low, and it failed its check on films. For about 55 bulk oxide glasses at room temperature, it gave a median 0.8 of the measured value, and 0.65 to 1.1 for eight in ten. About a quarter of those were measured as diffusivities, which we multiplied by our own heat capacities. For 19 oxide and nitride films the median was 0.8 too, but that range was 0.5 to 1.6, and it predicted the changes between one laboratory's films no better than assuming none. In–Zn and In–Ga–Zn oxides read 0.45 to 0.75, and no oxide of Hf or Zr could be checked. Other temperatures are nearly unchecked, and the cold values can be much lower still, as Si₃N₄'s was at 100 K.", "at_300_k_w_per_m_k": 0.875, "along_x_y_and_z_at_300_k_w_per_m_k": [0.838, 0.913, 0.873], "by_temperature_w_per_m_k": {"100 K": 0.482, "150 K": 0.643, "200 K": 0.75, "250 K": 0.823, "300 K": 0.875, "400 K": 0.938, "500 K": 0.972, "600 K": 0.993}}, "dielectric_response": {"method": "Perturbation theory in r²SCAN+rVV10 by our DFT code, on a shifted 2×2×2 mesh, with the ions' part from the harmonic modes at Γ. One soft mode can dominate that part in a cell.", "known_error": "These weren't themselves checked against measurements. In 356 oxide cells both constants were a median 2% above those of a method in VASP, whose static constant erred by about 25% against measured oxides. That one was 1.6 to 1.8 times too high for five of nine films with much La or Zr, and only 0.4 to 0.6 of the four highest measured constants, those of Nb₂O₅, SrTa₂O₆, LaLuO₃ and a bismuth borate.", "electronic_dielectric_constant": 4.08, "static_dielectric_constant": 15.2, "mean_born_charges_e": {"Ga": 3.03, "O": -2.05, "Sn": 4.09, "Zn": 2.21}}, "run_times": ["r²SCAN+rVV10 relaxation, perturbation theory with a field and Allen–Feldman sums in our DFT code (99 atoms): 681 s on 16 vCPUs (AMD EPYC)."]}